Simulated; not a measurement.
{"formula": "Sb2Te3", "space_group": "R-3m", "property": "the optical frequencies, with the atoms that move in each", "method": {"name": "lattice dynamics at Γ, starting from the crystal as relaxed in HSEsol", "program": "our DFT code", "run_in": "HSEsol", "as_run": ["Our DFT code calculated the vibrations at Γ by perturbation theory in HSEsol, for the relaxed crystal. The force constants come from a coarser k-mesh than usual, and are corrected by the change that r²SCAN shows between the two."], "in_general": "The harmonic frequencies at the zone centre of the primitive cell are calculated in the ground state's own method and magnetic order, for a metal or an insulator. They leave out the longitudinal shift, anharmonicity and the rest of the zone, so they can't show that a crystal is stable. Against 15 or more crystals' measurements, r²SCAN's and HSE06's highest frequency was typically 2 or 3% off, more if soft. Our DFT code gives the force constants, or VASP the forces on displaced atoms, from which our own scripts take them. The scripts impose the crystal's symmetry and the acoustic sum rule, and find the modes."}, "notes": ["Our DFT code calculated the vibrations at Γ by perturbation theory in HSEsol, for the relaxed crystal. The force constants come from a coarser k-mesh than usual, and are corrected by the change that r²SCAN shows between the two."], "values": {"lowest_optical_vibration_at_Γ_in_cm⁻¹": 48, "highest_vibration_at_Γ_without_the_longitudinal_shift_in_cm⁻¹": 178}, "structure": {"cell": {"a": 4.244, "c": 30.526}, "sites": [["Sb", "6c", 0, 0, 0.3975], ["Te", "3a", 0, 0, 0], ["Te", "6c", 0, 0, 0.2142]], "relaxed_in": "HSEsol", "starting_structure": "a measured one from the Crystallography Open Database"}, "notes_on_the_results": {"notes": ["Optical vibrations at Γ in cm⁻¹, each with the element that has the largest share of its kinetic energy: 48 (×2, 59% Sb), 59 (×2, 60% Sb), 70 (65% Te), 107 (×2, 99% Te), 114 (98% Te), 119 (×2, 59% Te), 161 (59% Sb), 178 (65% Sb). In a polar crystal these are the transverse frequencies.", "Each element's frequency in cm⁻¹, if one of its atoms moved in every primitive cell, all in step, with the other atoms held, as a root mean square over sites and directions: Sb 97 and Te 95. The root mean square of all the frequencies at Γ, with the three acoustic ones as zero, is 96 cm⁻¹."]}, "run_times": {"this_calculation": ["Our DFT code, HSEsol DFPT Γ-point phonons with their ground state (5 atoms, 100 k-points): 16 min on 32 vCPUs (AMD EPYC).", "Our DFT code, r²SCAN DFPT Γ-point phonons with their ground state (5 atoms, 100 k-points): 4.2 min on 4 vCPUs (Intel Xeon).", "Our DFT code, r²SCAN DFPT Γ-point phonons with their ground state (5 atoms, 338 k-points): 10 min on 16 vCPUs (Intel Xeon).", "Together these used 11 vCPU-hours."]}}